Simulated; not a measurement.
{"material": "Hf0.5Zr0.5O2 with Zn on 3.12% of the cation sites and compensating vacancies on 1.56% of the O sites, stress-free", "series": ["Hf0.5Zr0.5O2 with 1 X on cation sites and 1 anion vacancy, in a cell of 32 formula units, stress-free: the element X changes", "Hf0.5Zr0.5O2 with n Zn on cation sites and n anion vacancies, in a cell of 32 formula units, stress-free: the number n changes"], "method": "Plane-wave PAW DFT in our DFT code, with static nuclei, in a neutral periodic cell of 32 formula units, Zr16Hf15ZnO63. Structures were searched with the learned potential PET-MAD, which also proposed the steps, and relaxed on r²SCAN+rVV10's forces at the k-point (¼, ¼, ¼). Values in r²SCAN, PBEsol and LDA are each relaxed again in that functional, on its own lattice, and HSE06's are single points on the r²SCAN+rVV10 structures. Energies, gaps and charges are taken on four k-points that include Γ, after a search for lower electronic states, which also tries spin in the main method, and in the others if the gap is narrow. A gap is between the last filled and the first empty level there, a defect's included. The smooth cutoff is centred at 570 eV, or 510 eV in HSE06. The cell's edges are free and its angles held. The polar phase's long axis is a, its polar and spacer layers alternate along b, and its polar axis is c. Space groups are those of the pure oxides. The starting state was tested for a plateau by relaxing its atoms further, towards 0.001 eV/Å, and then its cell if they moved, and any fall of over 0.5 meV per formula unit was kept. The reversed states and any minimum on a route weren't tested so. The cations are in one fixed quasi-random arrangement. Coordinations are Hoppe's effective ones, with their weighted bond lengths. The dopants' and vacancies' sites aren't searched again in the reversed state, so it can differ in energy. Uniform reversal is a climbing elastic band on which the rows of anions along c are held in step, as is the ions' net shift along a and b. The atoms are otherwise free. A barrier is its top over the starting state. That top wasn't tested for a second unstable direction, so a lower way may lie beside it. The polarisation is half the charge that a reversal moves along c, by Berry phases. Those phases, and the images' and the reversed state's energies, are at (¼, ¼, ¼). The steepest slope is the field along c at which the band's own path would run downhill throughout. Nothing is relaxed in a field, so it only estimates the intrinsic coercive field. Real films switch by nuclei and moving walls, at lower fields. The free path holds no atoms, and its barrier depends on the cell's size. It was searched with PET-MAD, on which its way between the saddles rests. The other methods have only the saddle that is highest in the main one.", "known_errors": ["The checks against measurements give mean differences, for r²SCAN+rVV10 unless another method is named. Our marks were set beforehand. A value's is in brackets, and changes between compositions or stresses have to be within 50% of their size, with 80% going the right way.", "The polarisation by the tetragonal route, against spontaneous ones inferred from Y-doped HfO2 films: 12% off on 3 values (mark 20%). This met our marks.", "That polarisation, against √3 times the remanent one of (111) HfO2 films with Ce, Y or Zr: 2.1 times as large on 5 values (mark 20%); the changes are 46% off; 2 of 2 go the right way. This missed our marks. A remanent value counts only the part of a film that is polar and switches.", "The steepest slope of a uniform reversal's energy against its polarisation, on the route where it's least, against the coercive fields along c of (111) HfO2 films with Ce, Y or Zr: 7.7 times as large on 5 values (mark 50%). This missed our marks. Films switch by nuclei and moving walls.", "Barriers have no measured values. Other dopants weren't checked, nor the effects of vacancies or strain.", "VASP's r²SCAN+rVV10 differs by 4% on 22 barriers (of 74 meV per formula unit on average).", "In undoped crystals, on 24 barriers (of 106 meV per formula unit on average), the differences from the RPA are 5% for r²SCAN+rVV10, 7% for r²SCAN, 5% for PBEsol, 9% for LDA and 12% for HSE06.", "The free path is searched twice, the second time harder, and the lower sound one is kept. ", "Our DFT code warns that the Berry phases' mesh is coarse, but 2×2×4 k-points changed 15 polarisations by 0.3% at most.", "Another quasi-random arrangement of the dopants changed 48 uniform barriers by 11% on average, and 37 meV per formula unit at most."], "starting_state": {"r²SCAN+rVV10": {"a_b_c_A": [5.243, 5.038, 5.076], "volume_per_cation_site_A3": 33.52, "by_element": {"Zn": {"coordination": 5.0, "bond_A": 2.085, "bader_charge_e": 1.37}, "Hf": {"coordination": 6.7, "bond_A": 2.127, "bader_charge_e": 2.73}, "Zr": {"coordination": 6.7, "bond_A": 2.143, "bader_charge_e": 2.69}, "O": {"coordination": 3.4, "bond_A": 2.133, "bader_charge_e": -1.35}}, "mean_anion_shifts_from_fluorite_A": {"tetragonal_along_a": 0.345, "polar_along_c": 0.271, "antipolar_along_c": 0.274}}, "gap_eV": {"r²SCAN+rVV10": 3.95, "HSE06": 5.14}}, "uniform_reversal": {"by the tetragonal structure": {"motion": "The threefold oxygens go back through their fluorite sites, and the same layers end polar.", "barrier_meV_per_formula_unit": {"r²SCAN+rVV10": 46.7, "r²SCAN": 45.9, "PBEsol": 44.4, "LDA": 40.5, "HSE06": 44.0}, "polarisation_uC_per_cm2": {"r²SCAN+rVV10": 49.3, "r²SCAN": 47.7, "PBEsol": 50.1, "LDA": 52.0}, "steepest_slope_as_a_field_there_and_back_MV_per_cm": {"r²SCAN+rVV10": [10.9, 10.3], "r²SCAN": [10.7, 10.0], "PBEsol": [10.5, 9.9], "LDA": [10.5, 9.4]}, "reversed_state's_energy_meV_per_formula_unit": {"r²SCAN+rVV10": 10.2, "r²SCAN": 10.3, "PBEsol": 9.2, "LDA": 9.2}, "r²SCAN+rVV10": {"tetragonal_minimum": "yes", "anions'_mean_travel_against_the_cations_A": 0.535, "effective_charge_of_an_anion_over_that_travel_e": -1.96, "images": {"charge_switched_uC_per_cm2": [0.0, 6.1, 12.4, 19.5, 28.3, 35.6, 45.8, 59.1, 71.0, 78.2, 85.4, 92.2, 98.7], "energy_meV_per_formula_unit": [0.0, 6.1, 19.7, 33.8, 40.3, 37.6, 33.7, 40.0, 46.6, 43.0, 31.3, 17.1, 10.2], "largest_force_left_eV_per_A": 0.03}}, "top": {"r²SCAN+rVV10": {"a_b_c_A": [5.219, 5.068, 5.076], "volume_per_cation_site_A3": 33.57, "by_element": {"Zn": {"coordination": 4.3, "bond_A": 2.037, "bader_charge_e": 1.37}, "Hf": {"coordination": 6.3, "bond_A": 2.12, "bader_charge_e": 2.73}, "Zr": {"coordination": 6.4, "bond_A": 2.139, "bader_charge_e": 2.69}, "O": {"coordination": 3.2, "bond_A": 2.128, "bader_charge_e": -1.36}}, "mean_anion_shifts_from_fluorite_A": {"tetragonal_along_a": 0.296, "polar_along_c": -0.108, "antipolar_along_c": -0.092}}, "gap_eV": {"r²SCAN+rVV10": 4.31, "HSE06": 5.47}}}, "with the layers changing roles": {"motion": "The spacer layers turn polar as the polar ones turn into spacers. Halfway is the Pbcn structure, or the tetragonal one where the antipolar shift vanishes.", "barrier_meV_per_formula_unit": {"r²SCAN+rVV10": 102.6, "r²SCAN": 75.3, "PBEsol": 100.4, "HSE06": 61.2}, "HSE06_along_the_band": {"about": "The r²SCAN+rVV10 top is image 8, where the start is 0. HSE06 was run on each inner image whose r²SCAN+rVV10 energy over the start is positive and exceeds 80% of HSE06's at that top, and its highest counts as its top. Its own path wasn't relaxed.", "energy_by_image_meV_per_formula_unit": {"2": 33.3, "3": 52.6, "4": 54.8, "5": 48.6, "6": 39.8, "7": 43.0, "8": 56.1, "9": 61.2, "10": 44.3}}, "another_way": "In r²SCAN+rVV10 this band keeps an antipolar shift halfway, as the Pbcn structure does. A second band to the same state, begun by the tetragonal structure, has a barrier of 54.5 meV per formula unit. So this route's other values aren't for the lowest way to that state.", "polarisation_uC_per_cm2": {"r²SCAN+rVV10": 50.4, "r²SCAN": 48.2, "PBEsol": 50.8, "LDA": 53.0}, "steepest_slope_as_a_field_there_and_back_MV_per_cm": {"r²SCAN+rVV10": [17.3, 14.7], "r²SCAN": [14.3, 11.6], "PBEsol": [16.7, 14.1]}, "reversed_state's_energy_meV_per_formula_unit": {"r²SCAN+rVV10": 17.2, "r²SCAN": 16.8, "PBEsol": 17.9, "LDA": 19.7}, "no_field": "In LDA the band takes another way, or is too irregular for one.", "antipolar_shift_near_halfway_A": {"r²SCAN+rVV10": 0.34, "r²SCAN": 0.38, "PBEsol": 0.34, "LDA": 0.03}, "r²SCAN+rVV10": {"anions'_mean_travel_against_the_cations_A": 0.547, "effective_charge_of_an_anion_over_that_travel_e": -1.96, "images": {"charge_switched_uC_per_cm2": [0.0, 10.1, 21.1, 31.1, 39.3, 45.2, 46.2, 51.6, 56.0, 66.7, 78.4, 90.6, 100.9], "energy_meV_per_formula_unit": [0.0, 14.2, 51.3, 83.2, 97.5, 100.3, 100.6, 100.5, 102.7, 93.0, 62.3, 28.9, 17.2], "largest_force_left_eV_per_A": 0.03}}, "top": {"r²SCAN+rVV10": {"a_b_c_A": [5.535, 5.019, 5.148], "volume_per_cation_site_A3": 35.75, "by_element": {"Zn": {"coordination": 4.8, "bond_A": 2.055, "bader_charge_e": 1.37}, "Hf": {"coordination": 5.7, "bond_A": 2.077, "bader_charge_e": 2.73}, "Zr": {"coordination": 5.6, "bond_A": 2.094, "bader_charge_e": 2.69}, "O": {"coordination": 2.9, "bond_A": 2.086, "bader_charge_e": -1.36}}, "mean_anion_shifts_from_fluorite_A": {"tetragonal_along_a": 0.485, "polar_along_c": -0.037, "antipolar_along_c": 0.307}}, "gap_eV": {"r²SCAN+rVV10": 4.0, "HSE06": 5.25}}}, "across the cation planes": {"motion": "The threefold oxygens go on through a plane of cations, by the Pbcm structure. That moves charge the opposite way to the other two routes.", "barrier_meV_per_formula_unit": {"r²SCAN+rVV10": 141.3, "r²SCAN": 153.0, "PBEsol": 143.7, "LDA": 141.1, "HSE06": 170.3}, "polarisation_uC_per_cm2": {"r²SCAN+rVV10": 66.6, "r²SCAN": 67.8, "PBEsol": 66.3, "LDA": 66.3}, "steepest_slope_as_a_field_there_and_back_MV_per_cm": {"r²SCAN+rVV10": [15.3, 15.3], "r²SCAN": [16.1, 16.1], "PBEsol": [15.7, 15.7], "LDA": [15.9, 16.0]}, "reversed_state's_energy_meV_per_formula_unit": {"r²SCAN+rVV10": 0.9, "r²SCAN": 0.8, "PBEsol": 0.6, "LDA": 0.6}, "r²SCAN+rVV10": {"anions'_mean_travel_against_the_cations_A": 0.706, "effective_charge_of_an_anion_over_that_travel_e": -2.01, "images": {"charge_switched_uC_per_cm2": [0.0, 8.4, 19.0, 32.7, 48.9, 66.7, 84.5, 100.6, 114.2, 124.7, 133.2], "energy_meV_per_formula_unit": [0.0, 8.4, 34.0, 77.0, 121.7, 141.2, 122.1, 78.0, 35.3, 9.4, 0.9], "largest_force_left_eV_per_A": 0.05}}, "top": {"r²SCAN+rVV10": {"a_b_c_A": [5.268, 4.992, 4.985], "volume_per_cation_site_A3": 32.78, "by_element": {"Zn": {"coordination": 4.9, "bond_A": 2.039, "bader_charge_e": 1.36}, "Hf": {"coordination": 6.1, "bond_A": 2.113, "bader_charge_e": 2.72}, "Zr": {"coordination": 6.0, "bond_A": 2.121, "bader_charge_e": 2.67}, "O": {"coordination": 3.1, "bond_A": 2.103, "bader_charge_e": -1.35}}, "mean_anion_shifts_from_fluorite_A": {"tetragonal_along_a": 0.353, "polar_along_c": 0.614, "antipolar_along_c": 0.613}}, "gap_eV": {"r²SCAN+rVV10": 3.74, "HSE06": 4.9}}}}, "easiest_uniform_route": {"r²SCAN+rVV10": "by the tetragonal structure", "r²SCAN": "by the tetragonal structure", "PBEsol": "by the tetragonal structure", "HSE06": "by the tetragonal structure", "note": "r²SCAN+rVV10 counts the second band with the layers changing roles. The other methods have only the first bands."}, "lowest_free_path_found": {"search": "PET-MAD relaxed 14 paths, towards 3 reversed states. The one that was kept, by its r²SCAN+rVV10 top, began as the route by the tetragonal structure, taken as a moving front. It has 2 high summits in PET-MAD, of which r²SCAN+rVV10 refined 1. No path began from the second, lower band with the layers changing roles, which might have led to a lower one.", "barrier_meV_per_formula_unit": {"r²SCAN+rVV10": 39.4, "r²SCAN": 39.1, "PBEsol": 36.7, "LDA": 33.0, "HSE06": 37.2}, "r²SCAN+rVV10": {"barrier_eV_per_cell": 1.26, "barrier_over_the_lowest_uniform_one": 0.84, "rows_of_oxygen_at_the_top": {"under a fifth of the way": 0, "on their way": 7, "over four fifths of the way": 1}}, "top": {"r²SCAN+rVV10": {"a_b_c_A": [5.209, 5.067, 5.082], "volume_per_cation_site_A3": 33.53, "by_element": {"Zn": {"coordination": 4.1, "bond_A": 2.003, "bader_charge_e": 1.36}, "Hf": {"coordination": 6.4, "bond_A": 2.122, "bader_charge_e": 2.73}, "Zr": {"coordination": 6.5, "bond_A": 2.143, "bader_charge_e": 2.69}, "O": {"coordination": 3.3, "bond_A": 2.13, "bader_charge_e": -1.36}}, "mean_anion_shifts_from_fluorite_A": {"tetragonal_along_a": 0.293, "polar_along_c": -0.092, "antipolar_along_c": -0.085}}, "gap_eV": {"r²SCAN+rVV10": 4.38, "HSE06": 5.54}}}, "changes": {"from": "Hf0.5Zr0.5O2, stress-free", "the barrier to uniform reversal by the tetragonal structure, in meV per formula unit": {"r²SCAN+rVV10": -15.5, "r²SCAN": -15.2, "PBEsol": -14.8, "LDA": -16.4, "HSE06": -15.4, "methods_agree_on_the_sign": "yes"}, "the barrier to uniform reversal with the layers changing roles, in meV per formula unit": {"r²SCAN+rVV10": 4.3, "r²SCAN": 5.2, "PBEsol": 3.1, "HSE06": 6.9, "methods_agree_on_the_sign": "yes among these, but there is no value in LDA"}, "the barrier to uniform reversal across the cation planes, in meV per formula unit": {"r²SCAN+rVV10": -6.9, "r²SCAN": -8.8, "PBEsol": -8.7, "LDA": -7.2, "HSE06": -11.2, "methods_agree_on_the_sign": "yes"}, "the barrier on the lowest free path found, in meV per formula unit": {"methods_agree_on_the_sign": "yes", "note": "The two paths lead to different reversed states, by different routes, which the methods can rank differently."}, "the polarisation that reverses by the tetragonal structure, in μC/cm²": {"r²SCAN+rVV10": -4.5, "r²SCAN": -4.3, "PBEsol": -4.4, "LDA": -4.7, "methods_agree_on_the_sign": "yes"}, "the polarisation that reverses across the cation planes, in μC/cm²": {"r²SCAN+rVV10": -0.7, "r²SCAN": -0.7, "PBEsol": -0.7, "LDA": -0.4, "methods_agree_on_the_sign": "yes"}}, "r²SCAN+rVV10_structure_at_the_top_by_the_tetragonal_structure": {"cell_A": [[10.438, 0.0, 0.0], [0.0, 10.137, 0.0], [0.0, 0.0, 10.152]], "fractional_positions": {"Zn": "0.0060 0.0180 0.0412", "Hf": "0.9912 0.0039 0.5275; 0.0074 0.2374 0.7813; 0.9919 0.4933 0.5151; 0.0079 0.7562 0.2664; 0.2348 0.2467 0.5286; 0.2437 0.7511 0.5232; 0.5035 0.2492 0.2775; 0.5075 0.2541 0.7772; 0.4907 0.5081 0.0324; 0.4880 0.5021 0.5219; 0.5063 0.7468 0.2818; 0.7418 0.0132 0.7640; 0.7470 0.2402 0.0229; 0.7467 0.2478 0.5159; 0.7401 0.7431 0.0329", "Zr": "0.0055 0.2421 0.2694; 0.9882 0.5071 0.0262; 0.0176 0.7317 0.7605; 0.2553 0.0045 0.2723; 0.2576 0.0059 0.7812; 0.2445 0.2499 0.0240; 0.2496 0.5068 0.2757; 0.2619 0.5047 0.7799; 0.2408 0.7535 0.0248; 0.4959 0.0058 0.0278; 0.4880 0.0101 0.5262; 0.5134 0.7480 0.7759; 0.7552 0.9966 0.2669; 0.7515 0.4991 0.2753; 0.7559 0.5014 0.7709; 0.7534 0.7508 0.5257", "O": "0.1529 0.1336 0.1583; 0.0999 0.1154 0.4011; 0.1407 0.1105 0.6498; 0.1063 0.1103 0.9030; 0.0863 0.3683 0.1263; 0.1544 0.3657 0.3818; 0.0773 0.3490 0.6224; 0.1663 0.3501 0.8654; 0.1406 0.6255 0.1466; 0.0979 0.6194 0.3954; 0.1498 0.6156 0.6468; 0.1103 0.6063 0.8954; 0.0942 0.8715 0.1278; 0.1634 0.8587 0.3718; 0.0892 0.8540 0.6150; 0.1553 0.8533 0.8668; 0.3989 0.1390 0.1461; 0.3497 0.1379 0.3974; 0.3912 0.1418 0.6483; 0.3576 0.1370 0.8977; 0.3343 0.3983 0.1257; 0.4060 0.3925 0.3753; 0.3318 0.3935 0.6238; 0.4141 0.3939 0.8819; 0.3931 0.6419 0.1476; 0.3512 0.6360 0.3949; 0.4016 0.6388 0.6445; 0.3588 0.6390 0.8967; 0.3407 0.8962 0.1237; 0.4111 0.8912 0.3797; 0.3378 0.8930 0.6274; 0.4163 0.8925 0.8776; 0.6459 0.1172 0.1452; 0.6012 0.1197 0.3957; 0.6398 0.1359 0.6449; 0.6031 0.1192 0.8942; 0.5867 0.3637 0.1332; 0.6502 0.3663 0.3875; 0.5863 0.3839 0.6437; 0.6661 0.3594 0.8811; 0.6384 0.6176 0.1549; 0.6010 0.6214 0.4060; 0.6546 0.6369 0.6572; 0.6074 0.6189 0.9049; 0.5922 0.8642 0.1367; 0.6610 0.8621 0.3843; 0.5975 0.8847 0.6413; 0.6794 0.8681 0.8878; 0.8921 0.1354 0.1453; 0.8511 0.1233 0.3966; 0.8894 0.1316 0.6438; 0.8526 0.1246 0.8891; 0.8340 0.3898 0.1239; 0.9010 0.3766 0.3780; 0.8312 0.3898 0.6220; 0.9147 0.3915 0.8737; 0.8899 0.6304 0.1531; 0.8480 0.6221 0.4027; 0.9025 0.6209 0.6446; 0.8624 0.6536 0.8961; 0.8457 0.8787 0.1311; 0.9072 0.8773 0.3922; 0.8535 0.8777 0.6621"}}, "notes_on_the_results": {"doubts": ["In LDA the band with the layers changing roles settled on another way than in r²SCAN+rVV10, so its top (50.8 meV per formula unit) isn't counted as this route's barrier."]}, "run_times": ["tighter r²SCAN+rVV10 relaxations of the phases in our DFT code, 5 runs (95 atoms): 56 to 311 s each on 8 vCPUs (AMD EPYC, Intel Xeon).", "one route's r²SCAN+rVV10 relaxations and elastic bands in our DFT code, with starts and steps from PET-MAD, 4 runs (95 atoms): 756 to 2,251 s each on 8 vCPUs (AMD EPYC, Intel Xeon).", "a search for paths with PET-MAD, and its r²SCAN+rVV10 saddles in our DFT code, 2 runs (95 atoms): 1,025 to 2,995 s each on 8 vCPUs (Intel Xeon).", "r²SCAN+rVV10 single points in our DFT code, with a search for lower electronic states and Bader charges (95 atoms): 1,384 s on 8 vCPUs (AMD EPYC).", "the phases, bands and saddle relaxed again in r²SCAN, in our DFT code, with steps from PET-MAD (95 atoms): 2,022 s on 8 vCPUs (Intel Xeon).", "tighter r²SCAN relaxations of the phases in our DFT code (95 atoms): 279 s on 8 vCPUs (AMD EPYC).", "r²SCAN single points in our DFT code, with a search for lower electronic states (95 atoms): 1,236 s on 8 vCPUs (Intel Xeon).", "the phases, bands and saddle relaxed again in PBEsol, in our DFT code, with steps from PET-MAD (95 atoms): 1,057 s on 8 vCPUs (AMD EPYC).", "tighter PBEsol relaxations of the phases in our DFT code (95 atoms): 592 s on 8 vCPUs (Intel Xeon).", "PBEsol single points in our DFT code, with a search for lower electronic states (95 atoms): 246 s on 8 vCPUs (Intel Xeon).", "the phases, bands and saddle relaxed again in LDA, in our DFT code, with steps from PET-MAD (95 atoms): 1,861 s on 8 vCPUs (AMD EPYC).", "tighter LDA relaxations of the phases in our DFT code (95 atoms): 174 s on 8 vCPUs (Intel Xeon).", "LDA single points in our DFT code, with a search for lower electronic states (95 atoms): 136 s on 8 vCPUs (AMD EPYC).", "HSE06 single points in our DFT code, with a search for lower electronic states (95 atoms): 2,553 s on 16 vCPUs (AMD EPYC).", "r²SCAN+rVV10 single points in our DFT code, with a search for lower electronic states and Berry phases (95 atoms): 5,257 s on 8 vCPUs (Intel Xeon).", "r²SCAN single points in our DFT code, with a search for lower electronic states and Berry phases (95 atoms): 1,731 s on 8 vCPUs (AMD EPYC).", "PBEsol single points in our DFT code, with a search for lower electronic states and Berry phases (95 atoms): 1,201 s on 8 vCPUs (Intel Xeon).", "LDA single points in our DFT code, with a search for lower electronic states and Berry phases (95 atoms): 591 s on 8 vCPUs (Intel Xeon).", "r²SCAN+rVV10 single points in our DFT code, with a search for lower electronic states (95 atoms): 220 s on 8 vCPUs (Intel Xeon).", "HSE06 single points in our DFT code, with a search for lower electronic states (95 atoms): 79 s on one H100."]}